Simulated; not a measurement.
{"formula": "YTa3N6", "space_group": "P2_1/m", "property": "electric field gradients and quadrupole couplings", "method": {"name": "r²SCAN", "program": "dft", "known_error": "In our tests on 74 crystals, 83 quadrupole couplings of various elements lay typically 10% from the measured ones, and within 25% four times in five, though small ones can be far off."}, "notes": ["The gradients are for atoms at rest. Vzz is the tensor's principal value of largest size. A coupling is the size of eQVzz/h, for the isotope's tabulated quadrupole moment Q (Stone, IAEA, INDC(NDS)-0833, 2021). A site's number counts its element's sites in the structure's order.", "Spin–orbit coupling is left out, which can move the gradients at and beside Ta. In our tests it moved some heavy elements' by next to nothing, and Bi's in Bi₂Se₃ by over half."], "caution": "Some of these results are doubtful; see the notes after them.", "structure": {"cell": {"a": 8.531, "b": 3.151, "c": 8.862, "beta": 107.64}, "sites": [["Y", "2e", 0.0761, 0.25, 0.1959], ["Ta", "2e", 0.1641, 0.25, 0.5853], ["Ta", "2e", 0.4849, 0.25, 0.3273], ["Ta", "2e", 0.6807, 0.25, 0.0098], ["N", "2e", 0.1389, 0.25, 0.9496], ["N", "2e", 0.3866, 0.25, 0.5332], ["N", "2e", 0.4719, 0.25, 0.0956], ["N", "2e", 0.6928, 0.25, 0.767], ["N", "2e", 0.7542, 0.25, 0.2732], ["N", "2e", 0.9259, 0.25, 0.5918]], "relaxed_in": "r²SCAN", "starting_structure": "a calculated one from the Alexandria database"}, "values": {"sites": {"Y": {"Vzz_1e21_V_per_m2": 2.27, "asymmetry": 0.79}, "Ta1": {"Vzz_1e21_V_per_m2": 17.2, "asymmetry": 0.32, "isotope": "181Ta", "quadrupole_coupling_size_MHz": 1318, "highest_NQR_line_MHz": 280}, "Ta2": {"Vzz_1e21_V_per_m2": 27.4, "asymmetry": 0.74, "isotope": "181Ta", "quadrupole_coupling_size_MHz": 2101, "highest_NQR_line_MHz": 424}, "Ta3": {"Vzz_1e21_V_per_m2": 17.5, "asymmetry": 0.84, "isotope": "181Ta", "quadrupole_coupling_size_MHz": 1345, "highest_NQR_line_MHz": 266}, "N1": {"Vzz_1e21_V_per_m2": -1.48, "asymmetry": 0.83, "Vzz_axis": "towards a neighbouring Y", "isotope": "14N", "quadrupole_coupling_size_MHz": 0.73, "highest_NQR_line_MHz": 0.698}, "N2": {"Vzz_1e21_V_per_m2": 1.92, "asymmetry": 0.21, "Vzz_axis": "at 88° to its shortest bond (to Ta)", "isotope": "14N", "quadrupole_coupling_size_MHz": 0.949, "highest_NQR_line_MHz": 0.761}, "N3": {"Vzz_1e21_V_per_m2": 0.58, "asymmetry": 0.62, "Vzz_axis": "along b", "isotope": "14N", "quadrupole_coupling_size_MHz": 0.284, "highest_NQR_line_MHz": 0.257}, "N4": {"Vzz_1e21_V_per_m2": -1.6, "asymmetry": 0.18, "Vzz_axis": "at 70° to its shortest bond (to Ta)", "isotope": "14N", "quadrupole_coupling_size_MHz": 0.793, "highest_NQR_line_MHz": 0.63}, "N5": {"Vzz_1e21_V_per_m2": 3.47, "asymmetry": 0.7, "Vzz_axis": "at 89° to its shortest bond (to Ta)", "isotope": "14N", "quadrupole_coupling_size_MHz": 1.71, "highest_NQR_line_MHz": 1.59}, "N6": {"Vzz_1e21_V_per_m2": -2.16, "asymmetry": 0.68, "Vzz_axis": "at 15° to its shortest bond (to Ta)", "isotope": "14N", "quadrupole_coupling_size_MHz": 1.07, "highest_NQR_line_MHz": 0.983}}}, "ground_state": {"method": "r²SCAN", "program": "dft", "energy_above_hull_meV_per_atom": 58, "magnetic_order": "none"}, "notes_on_the_results": {"notes": ["By Löwdin's projections, N2's p orbital along the axis of Vzz holds 1.38 electrons, and the two across it 1.43 each on average; N5's p orbital along the axis of Vzz holds 1.33 electrons, and the two across it 1.45 each on average; N6's p orbital along the axis of Vzz holds 1.47 electrons, and the two across it 1.40 each on average. These counts move charge from anions to cations, so they compare only between sites with like neighbours, and to about 0.03 electron. In our tests an imbalance of under 0.2 electron followed the gradient poorly.", "Where the asymmetry is near 1, Vzz's sign and axis say little.", "The remaining notes are on the crystal's structure and ground state.", "At its size, the gap in r²SCAN is typically 20 to 40% too narrow, by our tests, and can be under half the real one."]}, "run_times": {"this_property": ["r²SCAN single point with electric field gradients (20 atoms, 180 k-points): 8 s on 16 vCPUs (AMD EPYC).", "r²SCAN single point (20 atoms, 180 k-points): 10 s on 16 vCPUs (AMD EPYC).", "Together these used 4.8 vCPU-minutes."]}}